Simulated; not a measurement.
{"formula": "RbY(TeO3)2", "space_group": "Pnma", "property": "band gap under pressure", "method": {"name": "r²SCAN, from cells of slightly less and more volume with the shape and atoms relaxed, at 0 K", "program": "dft", "known_error": "In our tests of r²SCAN on nine mostly stiff crystals without moments, the gap's dE/d ln V was on average 1.0 eV from the measured one and its dE/dP 7 meV per GPa, though a soft crystal's error per GPa can be many times that."}, "notes": ["The slopes leave out spin–orbit coupling, which can change them.", "The remaining notes are on the crystal's structure and ground state.", "The gap in r²SCAN is typically 20 to 30% too narrow, by our tests."], "structure": {"cell": {"a": 13.821, "b": 6.062, "c": 8.679}, "sites": [["Rb", "4c", 0.1338, 0.25, 0.0045], ["Y", "4c", 0.4073, 0.25, 0.7875], ["Te", "4c", 0.1954, 0.25, 0.506], ["Te", "4c", 0.4232, 0.25, 0.2165], ["O", "4c", 0.3273, 0.25, 0.5571], ["O", "4c", 0.4778, 0.25, 0.0203], ["O", "8d", 0.0081, 0.5143, 0.8003], ["O", "8d", 0.1985, 0.0131, 0.3691]], "relaxed_in": "r²SCAN", "starting_structure": "a measured one from the Crystallography Open Database"}, "values": {"gap_slope_with_pressure_meV_per_GPa": -153, "gap_slope_with_log_volume_eV": 3.14, "least_direct_gap_slope_with_log_volume_eV": 3.14, "hydrostatic_bulk_modulus_GPa": 20.6}, "ground_state": {"method": "r²SCAN", "program": "dft", "energy_above_hull_meV_per_atom": 0, "band_gap_eV": 3.5, "band_gap_with_spin_orbit_eV": 3.49, "magnetic_order": "none"}, "notes_on_the_results": {"notes": ["With 2% less and more volume (steps of 0.02 in ln V), and the shape and atoms relaxed, the pressure changes by +0.44 and −0.38 GPa, which is a bulk modulus of 20.6 GPa. Each 1% of volume changes a by 0.31%, b by −0.03% and c by 0.72%.", "The r²SCAN gap changes by −64 meV when squeezed and by +62 meV when stretched, so dE/d ln V is 3.14 eV and dE/dP is −152.6 meV per GPa.", "The gap stays direct, so the least direct gap has nearly the same slope."]}, "run_times": {"this_property": ["r²SCAN relaxation in a fixed cell, 8 runs (40 atoms, 60 k-points): from 24 s to 99 s (both of those: 3 steps) on 16 vCPUs, summing to 6.5 min.", "r²SCAN single point with band energies, 3 runs (40 atoms, bands at 27 k-points): from 13 s to 20 s (both of those: 12 k-points) on 16 vCPUs (AMD EPYC), summing to 50 s.", "Together these used 1.9 vCPU-hours."]}}